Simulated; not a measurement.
{"formula": "In2Sn2O7", "space_group": "Fd-3m", "property": "band gap under pressure", "method": {"name": "r²SCAN, from cells of slightly less and more volume with the shape and atoms relaxed, at 0 K", "program": "dft", "known_error": "In our tests of r²SCAN on nine mostly stiff crystals without moments, the gap's dE/d ln V was on average 1.0 eV from the measured one and its dE/dP 7 meV per GPa, though a soft crystal's error per GPa can be many times that."}, "notes": ["The slopes leave out spin–orbit coupling, which can change them.", "The remaining notes are on the crystal's structure and ground state.", "The gap of an oxide of Zn, Cd, In or tetravalent Sn in r²SCAN is often half the real one."], "structure": {"origin_choice": 2, "cell": {"a": 10.235}, "sites": [["In", "16c", 0, 0, 0], ["Sn", "16d", 0.5, 0.5, 0.5], ["O", "8a", 0.125, 0.125, 0.125], ["O", "48f", 0.4087, 0.125, 0.125]], "relaxed_in": "r²SCAN", "starting_structure": "a calculated one from the Alexandria database"}, "values": {"gap_slope_with_pressure_meV_per_GPa": 36.7, "gap_slope_with_log_volume_eV": -6.88, "least_direct_gap_slope_with_log_volume_eV": -6.88, "hydrostatic_bulk_modulus_GPa": 187}, "ground_state": {"method": "r²SCAN", "program": "dft", "energy_above_hull_meV_per_atom": 100, "band_gap_eV": 1.08, "band_gap_with_spin_orbit_eV": 1.07, "magnetic_order": "none"}, "notes_on_the_results": {"notes": ["With 2% less and more volume (steps of 0.02 in ln V), and the shape and atoms relaxed, the pressure changes by +3.91 and −3.57 GPa, which is a bulk modulus of 187 GPa.", "The r²SCAN gap changes by +138 meV when squeezed and by −137 meV when stretched, so dE/d ln V is −6.88 eV and dE/dP is 36.7 meV per GPa.", "The gap stays direct, so the least direct gap has nearly the same slope."]}, "run_times": {"this_property": ["r²SCAN relaxation in a fixed cell, 3 runs (22 atoms, 5×5×5 k-mesh): from 7 s (1 step) to 11 s (3 steps) on 16 vCPUs (AMD EPYC), summing to 26 s.", "r²SCAN single point with band energies, 3 runs (22 atoms, bands at 8 k-points): from 10 s (4×4×4 k-mesh) to 12 s (5×5×5 k-mesh) on 4 vCPUs (AMD EPYC), summing to 33 s.", "Together these used 9.1 vCPU-minutes."]}}